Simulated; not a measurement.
{"material": "amorphous SiO₂/largely crystalline HfO₂ with an oxide layer of 75% Al and 25% Nb", "family": "dipole layers between amorphous silica and largely crystalline hafnia", "design": {"dopant": "Nb", "codopant": "Al", "share": 75}, "added_cations_1e14_per_cm2": {"Al": 5.44, "Nb": 1.81}, "method": "Learned potentials made this structure. NEP89 quenched the two films, and PET-MAD relaxed them, and then, with every mass set to 25 u, melted the middle of the stack at 5000 K, held it at 3200 K for 4.5 ps, cooled it to 1400 K in 9 ps and then to 100 K, and relaxed it. r²SCAN at 500 eV (PAW, Γ point, dipole correction) then relaxed it for up to 12 steps, towards 0.12 eV/Å. Atoms tagged 0 stayed where the potentials put them, and those tagged 2 moved as one body. The undoped stacks' and crystalline oxides' values were calculated beforehand in the DFT code, with the same PAW files. A threshold shift is the vacuum step of a blank, which is the same stack with a layer of HfO₂, less this stack's.", "check_against_measurements": "This method missed its check: for six elements, differences between mean shifts were 0.32 V off, where 0.25 was allowed and predicting no change gives 0.44. That supports a large change's direction, and not its size. The other quantities are unchecked. Measured with Al alone, in other stacks: +40 mV for each 10¹⁴/cm² (Suarez-Segovia et al., IEEE Electron Device Letters), and +0.12 V for 0.56 nm of its oxide (Zheng et al., IEEE Transactions on Electron Devices, 2022). No measured shift was compared for Nb.", "limits": "There is no silicon channel, gate metal or fixed charge, and the layer was put at the interface by hand. The potentials have no explicit long-range electrostatics. PET-MAD's energies favour large dipoles more than r²SCAN's do, so it probably exaggerates differences between layers. The slab's free faces can set its gap. The melt's height is fixed by an assumed volume for each oxide, which the added thickness mostly repeats.", "note": "This is one small glass. Its step scatters from glass to glass by 0.6 to 1.2 V, depending on the layer, so only the mean of many is a prediction. A state's shares are as the DFT code divides it among the atoms, and another division would give other shares.", "zero_of_the_shifts": "The blank only adds HfO₂ to HfO₂, which should shift nothing, yet its vacuum step lies 0.26 ± 0.05 V from that of the stack with no layer, for an unknown cause. So the zero of these shifts is unsure by about that much, and those from the blank were mostly more negative than the measured ones.", "threshold_shift_of_all_cells_V": {"mean": 0.291, "standard_error": 0.074, "cells": 128, "mean_from_the_stack_with_no_layer": 0.556}, "r2SCAN": {"vacuum_step_hafnia_less_silica_eV": -2.398, "slab_gap_eV": 1.905, "highest_filled_state_shares": {"O": 0.95, "Si": 0.0, "Hf": 0.0, "Al": 0.04, "Nb": 0.0}, "lowest_empty_state_shares": {"O": 0.35, "Si": 0.0, "Hf": 0.06, "Al": 0.0, "Nb": 0.58}, "threshold_shift_V": 1.624, "largest_force_left_eV_per_angstrom": 0.093, "dopants": {"Al": {"effective_coordination_number": 3.87, "oxygen_bond_angstrom": 1.77, "share_of_its_oxygens_on_Si": 0.32, "share_of_its_oxygens_on_Hf": 0.47}, "Nb": {"effective_coordination_number": 4.44, "oxygen_bond_angstrom": 1.882, "share_of_its_oxygens_on_Si": 0.22, "share_of_its_oxygens_on_Hf": 0.56}}, "Si_O_Si_bridges": 44, "oxygens_on_one_Si": 8, "O_O_bonds": 0}, "structure_from_the_learned_potentials": {"cell_angstrom": [10.5, 10.5, 29.0], "elements": "O O O O O O Si O O O O Si O Si O O O O O O Si Si O O O Si O O Si Si O O Si O O O Si Si O O O Si O Si O Si O O O O O Si Si Si O O Si Si O Si O Si O Si O O O Si O O O Si O O O Hf O O O Hf Hf Hf O O O Hf Hf O O O O O O O O O O O Hf O O Hf O Hf O Hf O O Hf Hf O O Hf O O Hf Hf Hf O O O O O Hf Hf Hf O O O O O O Hf O O O Hf Hf O O Hf Hf O O Al O O Nb O O O O Al O O O O Nb Al O Al Al O Al O O", "tags": "1000110101101101010001000110101111010011010010111001100011011011001000101211222212112122121222211111122121122121211221122221211112122112111222121111111111111111111111", "positions_angstrom": [[7.214, 0.524, 13.887], [0.661, 9.747, 8.269], [6.392, 0.08, 6.004], [7.056, 6.276, 7.894], [9.044, 0.443, 11.695], [6.668, 4.414, 9.838], [3.548, 4.322, 8.516], [2.399, 9.905, 13.933], [1.014, 5.761, 5.646], [1.691, 9.362, 10.731], [8.349, 5.408, 14.784], [2.032, 4.522, 5.945], [6.086, 10.126, 11.008], [6.778, 9.039, 9.946], [0.21, 8.219, 6.151], [8.743, 1.982, 9.532], [8.786, 9.761, 6.994], [3.534, 5.2, 9.923], [6.623, 9.384, 8.418], [3.448, 2.837, 9.163], [7.683, 5.137, 8.825], [5.938, 8.834, 12.065], [4.848, 4.446, 7.546], [6.923, 8.059, 6.069], [3.56, 4.6, 5.293], [10.323, 5.999, 9.602], [4.89, 3.671, 11.555], [0.083, 6.417, 8.057], [1.524, 10.345, 9.498], [8.781, 2.547, 8.018], [6.024, 7.792, 10.747], [2.223, 3.712, 11.756], [3.093, 8.547, 13.535], [4.648, 8.686, 13.012], [0.452, 0.403, 5.891], [10.198, 2.705, 11.732], [10.4, 6.648, 6.447], [6.131, 1.59, 6.571], [0.398, 4.609, 10.19], [8.325, 8.42, 15.441], [1.228, 3.154, 5.496], [0.634, 4.031, 11.718], [7.602, 1.926, 7.131], [0.953, 1.858, 6.457], [0.563, 7.095, 10.477], [5.069, 4.354, 5.94], [8.723, 5.93, 9.794], [8.381, 8.93, 10.252], [7.32, 2.758, 11.81], [2.431, 1.623, 7.066], [10.278, 2.245, 7.511], [9.768, 1.538, 10.725], [8.751, 9.33, 11.797], [3.51, 1.493, 8.259], [5.62, 2.829, 5.62], [5.017, 1.381, 7.725], [6.885, 5.149, 14.141], [6.443, 4.072, 11.415], [8.871, 6.285, 5.961], [3.559, 4.607, 11.515], [0.662, 1.096, 10.028], [7.275, 6.494, 6.302], [6.528, 3.515, 14.402], [0.972, 8.184, 11.55], [2.263, 4.556, 7.557], [8.531, 4.134, 7.886], [10.112, 8.634, 12.305], [10.399, 9.663, 6.823], [6.222, 5.468, 5.547], [3.064, 0.186, 9.068], [2.118, 7.702, 12.56], [7.186, 9.444, 6.883], [9.936, 0.04, 14.588], [4.06, 10.241, 23.695], [5.75, 9.507, 18.106], [9.378, 8.137, 19.587], [9.296, 2.595, 21.693], [7.556, 7.801, 23.649], [7.562, 10.244, 23.697], [5.807, 3.842, 23.277], [5.745, 2.916, 19.56], [7.559, 1.184, 22.172], [3.964, 3.998, 19.633], [7.506, 1.507, 19.974], [4.058, 2.548, 23.644], [0.611, 0.257, 18.216], [4.062, 6.429, 22.171], [9.309, 0.065, 21.883], [9.454, 9.39, 17.848], [4.056, 4.992, 23.703], [4.231, 9.229, 20.088], [2.302, 2.588, 21.692], [0.562, 4.988, 23.707], [9.304, 7.842, 21.692], [5.811, 0.066, 21.88], [7.465, 4.022, 19.875], [5.636, 1.49, 18.118], [3.992, 6.671, 19.97], [2.087, 3.079, 19.598], [8.975, 6.86, 17.943], [0.621, 6.769, 19.707], [5.812, 9.094, 23.269], [5.805, 2.592, 21.689], [4.092, 5.52, 18.158], [7.557, 4.993, 23.707], [9.221, 2.866, 19.571], [7.615, 0.469, 16.357], [0.552, 2.546, 23.648], [9.306, 3.843, 23.282], [5.922, 8.047, 19.594], [5.811, 5.313, 21.887], [4.025, 1.476, 20.066], [7.559, 6.432, 22.177], [5.821, 6.759, 18.066], [7.651, 9.197, 19.704], [2.313, 9.09, 23.27], [0.563, 6.426, 22.174], [7.626, 0.257, 18.197], [2.895, 7.396, 17.755], [2.318, 7.838, 21.685], [7.552, 2.55, 23.65], [4.066, 7.799, 23.643], [9.31, 5.316, 21.895], [2.405, 8.188, 19.59], [4.059, 1.18, 22.17], [0.23, 5.472, 17.947], [9.079, 4.298, 17.971], [9.409, 1.438, 18.17], [0.654, 1.498, 20.026], [0.568, 7.797, 23.641], [1.935, 2.072, 17.822], [2.311, 5.31, 21.884], [9.31, 9.095, 23.275], [0.406, 4.475, 15.977], [0.371, 4.095, 19.707], [0.56, 10.237, 23.7], [7.415, 5.426, 18.409], [2.05, 3.373, 16.17], [2.138, 4.672, 18.047], [2.307, 0.062, 21.881], [0.558, 1.178, 22.174], [2.308, 3.842, 23.277], [7.56, 6.673, 20.056], [5.812, 7.841, 21.685], [2.038, 8.048, 16.316], [1.323, 9.713, 16.387], [9.228, 2.836, 14.341], [4.352, 0.129, 18.734], [5.777, 4.284, 17.96], [3.138, 7.545, 14.913], [0.192, 4.873, 13.02], [7.476, 8.807, 12.716], [4.011, 5.86, 14.511], [6.882, 5.232, 12.481], [5.716, 6.039, 14.766], [0.616, 9.296, 19.699], [1.716, 1.874, 15.052], [7.671, 2.244, 13.604], [9.457, 8.028, 16.592], [3.489, 4.81, 15.867], [8.309, 10.094, 15.0], [1.12, 0.219, 14.832], [2.622, 10.036, 18.408], [9.823, 4.495, 14.495], [0.519, 7.151, 16.565], [3.691, 5.564, 12.818]]}, "structure_after_r2SCAN": {"cell_angstrom": [10.5, 10.5, 29.0], "elements": "O O O O O O Si O O O O Si O Si O O O O O O Si Si O O O Si O O Si Si O O Si O O O Si Si O O O Si O Si O Si O O O O O Si Si Si O O Si Si O Si O Si O Si O O O Si O O O Si O O O Hf O O O Hf Hf Hf O O O Hf Hf O O O O O O O O O O O Hf O O Hf O Hf O Hf O O Hf Hf O O Hf O O Hf Hf Hf O O O O O Hf Hf Hf O O O O O O Hf O O O Hf Hf O O Hf Hf O O Al O O Nb O O O O Al O O O O Nb Al O Al Al O Al O O", "tags": "1000110101101101010001000110101111010011010010111001100011011011001000101211222212112122121222211111122121122121211221122221211112122112111222121111111111111111111111", "positions_angstrom": [[7.296, 0.559, 13.832], [0.661, 9.747, 8.269], [6.392, 0.08, 6.004], [7.056, 6.276, 7.894], [9.104, 0.438, 11.676], [6.653, 4.405, 9.808], [3.548, 4.322, 8.516], [2.506, 9.93, 13.818], [1.014, 5.761, 5.646], [1.684, 9.346, 10.709], [8.479, 5.468, 14.689], [2.032, 4.522, 5.945], [6.136, 10.11, 10.989], [6.834, 9.03, 9.925], [0.21, 8.219, 6.151], [8.758, 1.986, 9.536], [8.786, 9.761, 6.994], [3.57, 5.206, 9.919], [6.623, 9.384, 8.418], [3.448, 2.837, 9.163], [7.683, 5.137, 8.825], [6.017, 8.817, 12.031], [4.848, 4.446, 7.546], [6.923, 8.059, 6.069], [3.56, 4.6, 5.293], [10.334, 5.972, 9.586], [4.941, 3.674, 11.578], [0.083, 6.417, 8.057], [1.532, 10.343, 9.483], [8.781, 2.547, 8.018], [6.11, 7.771, 10.727], [2.28, 3.705, 11.725], [3.164, 8.547, 13.446], [4.718, 8.656, 12.954], [0.452, 0.403, 5.891], [10.242, 2.708, 11.715], [10.4, 6.648, 6.447], [6.131, 1.59, 6.571], [0.442, 4.574, 10.123], [8.415, 8.473, 15.35], [1.228, 3.154, 5.496], [0.693, 4.022, 11.651], [7.602, 1.926, 7.131], [0.953, 1.858, 6.457], [0.591, 7.041, 10.485], [5.069, 4.354, 5.94], [8.737, 5.9, 9.809], [8.441, 8.942, 10.215], [7.382, 2.773, 11.779], [2.431, 1.623, 7.066], [10.278, 2.245, 7.511], [9.805, 1.544, 10.701], [8.808, 9.329, 11.761], [3.51, 1.493, 8.259], [5.62, 2.829, 5.62], [5.017, 1.381, 7.725], [7.01, 5.201, 14.057], [6.488, 4.072, 11.383], [8.871, 6.285, 5.961], [3.612, 4.606, 11.493], [0.699, 1.109, 10.016], [7.275, 6.494, 6.302], [6.648, 3.578, 14.351], [0.994, 8.157, 11.521], [2.263, 4.556, 7.557], [8.531, 4.134, 7.886], [10.145, 8.609, 12.286], [10.399, 9.663, 6.823], [6.222, 5.468, 5.547], [3.064, 0.186, 9.068], [2.151, 7.688, 12.531], [7.186, 9.444, 6.883], [10.063, 0.083, 14.497], [4.22, 10.294, 23.542], [5.904, 9.523, 17.953], [9.535, 8.162, 19.436], [9.457, 2.648, 21.54], [7.717, 7.854, 23.496], [7.723, 10.297, 23.544], [5.968, 3.896, 23.124], [5.898, 2.945, 19.403], [7.719, 1.237, 22.019], [4.121, 4.032, 19.483], [7.665, 1.548, 19.836], [4.218, 2.602, 23.491], [0.759, 0.28, 18.06], [4.223, 6.482, 22.018], [9.47, 0.118, 21.73], [9.607, 9.402, 17.71], [4.217, 5.045, 23.55], [4.397, 9.281, 19.941], [2.463, 2.642, 21.539], [0.723, 5.041, 23.554], [9.465, 7.896, 21.538], [5.972, 0.119, 21.727], [7.616, 4.055, 19.726], [5.808, 1.502, 17.986], [4.155, 6.723, 19.824], [2.235, 3.119, 19.454], [9.118, 6.879, 17.804], [0.769, 6.815, 19.584], [5.972, 9.147, 23.116], [5.966, 2.645, 21.536], [4.239, 5.532, 17.995], [7.718, 5.046, 23.554], [9.379, 2.902, 19.423], [7.806, 0.561, 16.255], [0.713, 2.599, 23.494], [9.467, 3.896, 23.128], [6.071, 8.067, 19.433], [5.971, 5.366, 21.734], [4.194, 1.505, 19.912], [7.72, 6.485, 22.024], [5.965, 6.772, 17.921], [7.804, 9.219, 19.569], [2.474, 9.144, 23.117], [0.724, 6.479, 22.022], [7.77, 0.279, 18.075], [3.018, 7.424, 17.629], [2.479, 7.891, 21.532], [7.712, 2.603, 23.497], [4.227, 7.852, 23.49], [9.471, 5.369, 21.742], [2.554, 8.23, 19.448], [4.22, 1.233, 22.016], [0.375, 5.494, 17.802], [9.23, 4.315, 17.826], [9.572, 1.457, 18.055], [0.824, 1.546, 19.887], [0.728, 7.85, 23.488], [2.087, 2.106, 17.677], [2.471, 5.364, 21.732], [9.471, 9.148, 23.122], [0.563, 4.508, 15.868], [0.515, 4.137, 19.572], [0.721, 10.291, 23.547], [7.563, 5.439, 18.255], [2.209, 3.405, 16.043], [2.276, 4.699, 17.93], [2.468, 0.116, 21.728], [0.719, 1.231, 22.021], [2.469, 3.895, 23.124], [7.711, 6.7, 19.904], [5.972, 7.894, 21.532], [2.153, 8.078, 16.199], [1.459, 9.747, 16.266], [9.334, 2.878, 14.311], [4.505, 0.152, 18.576], [5.932, 4.292, 17.805], [3.247, 7.57, 14.833], [0.27, 4.91, 12.93], [7.542, 8.809, 12.693], [4.151, 5.918, 14.439], [6.97, 5.257, 12.406], [5.853, 6.114, 14.676], [0.766, 9.343, 19.554], [1.857, 1.908, 14.942], [7.778, 2.277, 13.562], [9.578, 8.045, 16.452], [3.666, 4.871, 15.817], [8.437, 10.14, 14.902], [1.243, 0.261, 14.708], [2.773, 10.062, 18.268], [9.937, 4.527, 14.41], [0.645, 7.182, 16.426], [3.746, 5.58, 12.786]]}, "run_times": ["melt and quench of 2 cells with the learned potential PET-MAD, 64 runs (166 atoms): 2,433 to 7,485 s each on 4 vCPUs (AMD EPYC, Intel Xeon).", "r²SCAN relaxation, 128 runs (166 atoms): 93 to 1,123 s each on 16 vCPUs (AMD EPYC, Intel Xeon).", "HSE06 single point, 4 runs (166 atoms): 483 to 681 s each on 16 vCPUs (AMD EPYC)."]}